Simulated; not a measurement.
{"formula": "Sr6Co4O13", "space_group": "C2/m", "property": "band gap", "method": {"name": "HSE06, without phonons or spin–orbit coupling", "program": "dft", "known_error": "In our tests on 44 magnetic insulators of 3d metals, HSE06 missed the measured gap, mostly an edge of absorption, by 0.7 eV on average, and was usually too wide."}, "notes": ["The remaining notes are on the crystal's structure and ground state.", "r²SCAN+U can choose the wrong magnetic order, or give one to a crystal that really has none.", "With a U, an order of the d orbitals can distort a crystal far more than it really does."], "values": {"band_gap_eV": 1.9, "gap_type": null, "least_direct_gap_eV": null, "sizes_of_the_largest_moments_within_atomic_spheres_μB": {"Co": 2.94, "O": 0.35}}, "structure": {"cell": {"a": 19.788, "b": 5.513, "c": 5.505, "beta": 90.24}, "sites": [["Sr", "2a", 0, 0, 0], ["Sr", "2d", 0, 0.5, 0.5], ["Sr", "4i", 0.1798, 0, 0.9985], ["Sr", "4i", 0.3227, 0, 0.4998], ["Co", "4i", 0.1061, 0, 0.5001], ["Co", "4i", 0.4054, 0, 0.0017], ["O", "2b", 0, 0.5, 0], ["O", "4i", 0.1998, 0, 0.4994], ["O", "4i", 0.311, 0, 0.0011], ["O", "8j", 0.0887, 0.2343, 0.7352], ["O", "8j", 0.0907, 0.2346, 0.2628]], "relaxed_in": "r²SCAN+U (U = 2.3 eV on Co)", "starting_structure": "a calculated one from the Materials Project"}, "ground_state": {"method": "r²SCAN+U", "program": "dft", "energy_above_hull_meV_per_atom": 19, "band_gap_eV": 0.86, "magnetic_order": "antiferromagnetic", "kind_of_order_is_decided_in_this_method": false}, "notes_on_the_results": {"notes": ["Whether the gap is direct is left open, since the calculated cell, of 46 atoms, is nearly 4 copies of a smaller one, whose bands it folds together.", "The remaining notes are on the crystal's structure and ground state.", "The crystal's structure is within 0.1 Å of space group Cmmm.", "The crystal's relaxation began in space group Cmmm with 23 atoms in the primitive cell, and didn't keep that symmetry."]}, "run_times": {"this_property": ["HSE06 single point with band energies (46 atoms, 16 k-points, bands at 5 k-points, spin-polarised): 3.6 min on 32 vCPUs (Intel Xeon)."]}}